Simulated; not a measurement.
{"formula": "Hf4AuZn3", "space_group": "Pmm2", "property": "optical response and colour of a metal", "method": {"name": "r²SCAN", "program": "dft", "known_error": "In our tests on 21 metals, its reflectance near 633 nm missed the measured one by 4 percentage points in the median, but by 19 to 28 in copper, TiN and AuAl₂, and in an earlier test by 38 in VN."}, "notes": ["The spectrum is that of independent particles, without local fields or spin–orbit coupling. The free electrons' damping isn't calculated, but taken as 0.1 eV. The transitions between bands are smeared by 0.1 eV, and their lifetimes, which would smooth peaks and dips, are left out.", "A reflectance is a flat surface's at normal incidence, and the colour is that of its mirror reflection in daylight. They and ε are means over polarisations. The film is free-standing and has that mean ε, and the sunlight is AM1.5G. The sphere is far smaller than the wavelength, and a value for a range is a mean over photon energy.", "The lowest plasmon is taken as the first energy at which ε₁ rises through zero with an ε₂ under 2, or under 5 if that zero is sharp. The strongest peak of energy loss can lie far higher. Over 8 eV ε₁ often grazes zero, so the plasmon can be many eV wide, and another zero could have counted. Its energy hasn't been tested against measurement."], "values": {"unscreened_plasma_energy_of_free_electrons_eV": 3.87, "least_unscreened_plasma_energy_over_polarisations_eV": 2.15, "polarisation_of_plasmon_and_onset": "along a", "lowest_plasmon_eV": 15.02, "interband_onset_eV": null, "reflectance_percent": {"450 nm": 42, "550 nm": 44, "633 nm": 52, "650 nm": 53}, "permittivity_at_633_nm": {"ε1": -2.7, "ε2": 13}, "interband_ε2": {"0.5 eV": 54, "0.75 eV": 45, "1 eV": 34, "1.25 eV": 24, "1.5 eV": 20, "2 eV": 13, "3 eV": 8.6, "5 eV": 8.2}, "plasmonic_quality_−ε1/ε2_at_633_nm": 0.21, "colour_CIELAB": {"L*": 73, "a*": 4, "b*": 5, "C*": 6}, "sunlight_absorbed_by_an_opaque_piece_percent": 44, "daylight_through_a_10_nm_film_percent": 36, "width_of_hyperbolic_range_eV": 0.0, "absorption_of_a_small_sphere_in_water_um2_per_um3": {"400 to 700 nm": 21, "700 to 1350 nm": 6.5}, "mean_interband_ε2_from_800_to_2500_nm": 34}, "structure": {"cell": {"a": 3.303, "b": 4.153, "c": 10.784}, "sites": [["Hf", "1a", 0, 0, 0], ["Hf", "1b", 0, 0.5, 0.3191], ["Hf", "1c", 0.5, 0, 0.4906], ["Hf", "1d", 0.5, 0.5, 0.8257], ["Au", "1a", 0, 0, 0.7265], ["Zn", "1b", 0, 0.5, 0.5805], ["Zn", "1c", 0.5, 0, 0.2266], ["Zn", "1d", 0.5, 0.5, 0.0892]], "relaxed_in": "r²SCAN", "starting_structure": "a calculated one from the Alexandria database"}, "ground_state": {"method": "r²SCAN", "program": "dft", "energy_above_hull_meV_per_atom": 52, "magnetic_order": "none"}, "notes_on_the_results": {"notes": ["The free electrons' plasma energy is 3.87 eV (4.8 along a, 4.2 along b and 2.1 along c). The plasmon is given for light polarised along a, where the crystal conducts best. That polarisation's ε₁ first rises through zero at 3.26 eV, but with an ε₂ of 8.4 that is too damped to count as a plasmon. The lowest zero that is sharp, or has little loss, is the plasmon at 15.02 eV.", "Up to 8 eV, the mean ε₂ of the transitions between bands has a local peak of 10 at 4.1 eV. For light polarised along a, the ε₂ of the transitions between bands is already over 1 at 0.3 eV, the lowest energy that is looked at, so no onset is given. A clear window, in which it stays under 1 just above the plasmon, is looked for only where the plasmon lies under 5 eV.", "At 633 nm, by axis, ε is −3.0 + 14i along a, 0.13 + 14i along b and −5.3 + 12i along c. Depending on the polarisation, it reflects 52% along a, 47% along b and 56% along c, a contrast of 9 points.", "The absorption of a small sphere of it in water has no strong, clear peak between 0.5 and 5 eV, but rises to 51 μm² per μm³ by 5 eV. The sphere's plasmon needs ε₁ near −3.5 and a small ε₂.", "From 4.74 eV to 5.91 eV, ε₁ is negative for one polarisation and positive for another, and that is the widest of several such stretches. But to count as hyperbolic it has to be larger in size than ε₂ in both, and no such range is 0.05 eV wide. Within that stretch it comes nearest at 5.48 eV, where ε is 2.7 + 7.5i along a, 0.00 + 6.8i along b and −1.9 + 8.4i along c."]}, "run_times": {"this_property": ["r²SCAN single point with independent-particle optics (8 atoms, 420 k-points, 210-point k-mesh for the optics, 148 bands, k·p interpolation between the k-points): 2.0 min on 4 vCPUs (AMD EPYC)."]}}